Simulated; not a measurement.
{"formula": "BaLaPd2Sn4", "space_group": "Amm2", "property": "orbital make-up of the electronic states", "method": {"name": "r²SCAN, with Löwdin's projections of the states", "program": "our DFT code", "known_error": "In our tests on 61 crystals, our DFT code and VASP agreed within 0.05 eV on a centre and 1 point on a share nine times in ten, but another choice of orbitals often changes a share by 10 to 60% of itself, and typically moves a centre by 0.1 eV, or by 0.3 for an early metal's d and 0.7 for a metal's p."}, "notes": ["Our DFT code projects the states on free atoms' orbitals, made orthogonal by Löwdin's method, and our own script averages over energy, so counts and shares are approximate.", "A shell's centre is the mean energy of the middle 80% of its filled states, over all its element's atoms, and its marks are the means around their 10% and 90% points. Its count includes its share of the bonds, so a formally empty shell has one too.", "Energies are from the Fermi level, and states are counted down to −12 eV, or −17 for Ba 5p, La 5d, Sn 5s and Sn 5p. A shell may have gaps between its marks, so its centre is a mean and needn't be a level. Weight in a distant band can pull a mark far out, and the centre too.", "Densities of states are of both spins, and are converged to about 5%, except beside narrow peaks and in dips. Those at the Fermi level are averaged over about 0.1 eV, so beside a steep edge they take in its tail.", "The rest of the states lies in shells that aren't named, such as most elements' outer s, or in no orbital, as between the atoms. Most metals' empty p shells aren't projected on, so their neighbours' counts and shares take in part of that weight.", "The empty d shell of Ba is projected on for the shares, and not for the counts.", "The d shells of Ba and La are wide enough to take in part of the neighbours' states, so their weight in the filled states and at the Fermi level can be too high.", "The f shell of La is empty in the free atom, so its count is mixed in from other states, and its weight in the filled states and at the Fermi level depends much on the projection.", "These states are calculated without spin–orbit coupling, which would split Ba 5p and Sn 5p."], "values": {"filled_shells": {"Ba 5p": {"electrons_per_atom": 6.0, "centre_eV": -13.51, "lower_mark_eV": -13.6, "upper_mark_eV": -12.8}, "La 5d": {"electrons_per_atom": 2.0, "centre_eV": -2.01, "lower_mark_eV": -6.7, "upper_mark_eV": -0.3}, "La 4f": {"electrons_per_atom": 0.1, "centre_eV": -1.41, "lower_mark_eV": -4.6, "upper_mark_eV": -0.2}, "Pd 4d": {"electrons_per_atom": 9.3, "centre_eV": -3.36, "lower_mark_eV": -4.6, "upper_mark_eV": -2.0}, "Sn 5s": {"electrons_per_atom": 1.4, "centre_eV": -7.44, "lower_mark_eV": -9.3, "upper_mark_eV": -2.8}, "Sn 5p": {"electrons_per_atom": 2.9, "centre_eV": -2.55, "lower_mark_eV": -6.3, "upper_mark_eV": -0.5}}, "states_at_the_fermi_level_per_eV_per_atom": 0.4, "mean_states_per_eV_per_atom_in_ranges_from_the_fermi_level": {"−1.5 to 0 eV": 0.58, "−0.3 to 0 eV": 0.47, "0 to 0.3 eV": 0.39, "0 to 1.5 eV": 0.44}, "shares_at_the_fermi_level_percent": {"Sn 5p": 41, "La 5d": 19, "Pd 4d": 14, "Ba 5d": 11, "Sn 5s": 7, "La 4f": 3, "the rest": 5}, "states_at_the_fermi_level_per_eV_per_atom_of_its_element": {"Ba 5d": 0.35, "La 5d": 0.63, "La 4f": 0.09, "Pd 4d": 0.23, "Sn 5s": 0.052, "Sn 5p": 0.33}}, "structure": {"cell": {"a": 4.675, "b": 4.699, "c": 19.427}, "sites": [["Ba", "2a", 0, 0, 0], ["La", "2b", 0.5, 0, 0.2207], ["Pd", "2a", 0, 0, 0.7859], ["Pd", "2b", 0.5, 0, 0.4277], ["Sn", "2a", 0, 0, 0.3568], ["Sn", "2a", 0, 0, 0.6527], ["Sn", "2b", 0.5, 0, 0.5679], ["Sn", "2b", 0.5, 0, 0.8557]], "relaxed_in": "r²SCAN", "starting_structure": "a calculated one from the Open Quantum Materials Database"}, "ground_state": {"method": "r²SCAN", "program": "our DFT code", "energy_above_hull_meV_per_atom": 9, "magnetic_order": "none"}, "notes_on_the_results": {"notes": ["Within 1.5 eV of the Fermi level the density of states, per eV and atom and averaged over about 0.1 eV, is highest (1.22) at the upper end of that range. Within 1.5 eV of the Fermi level it is lowest (0.30) at +0.70 eV."]}, "run_times": {"this_property": ["Our DFT code, r²SCAN single point with density of states, 2 runs (8 atoms, 8×8×8 k-mesh, 3,150-point k-mesh for the density of states): 93 s to 1.7 min each on 16 vCPUs (AMD EPYC).", "Of these, the runs added for the analysis of the shells (methods run: r²SCAN) used 25 vCPU-minutes.", "Of these, the runs added for the analysis of the Fermi level (methods run: r²SCAN) used 27 vCPU-minutes.", "A calculation may also rest on runs that weren't added for it."]}}